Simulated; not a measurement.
{"formula": "CaGa2Te4", "space_group": "Cccm", "property": "lattice thermal conductivity", "of": {"temperature_K": 300}, "method": {"name": "the phonons' Boltzmann equation with three-phonon, four-phonon and isotope scattering, and wave-like tunnelling between branches, on forces from r²SCAN+rVV10", "program": "The DFT code, phono3py 4.13 and FourPhonon 1.3, with our own scripts for the force constants", "known_error": "In our test of r²SCAN near 300 K on 44 crystals that are bonded in three dimensions, it lay typically 13% above single crystals' measured values and 50% above polycrystals', and one in ten was off by a factor of 2."}, "notes": ["The crystal is taken as perfectly ordered, and any mixing of its elements on one kind of site, as in a solid solution, would usually lower the conductivity, and greatly if their masses differ widely.", "The conductivity is a mean over directions, for the perfect lattice as it is at 0 K, whether or not that survives to this temperature.", "The force constants were fitted to the forces in 100 randomly displaced supercells, with Born charges found by perturbation theory with r²SCAN.", "The strongest bonds set the cubic forces' share, which says little of a loosely held atom.", "The carriers' medians are weighted by the heat that each mode carries, and that of the free path needn't be the product of the other two. These medians follow whichever modes still carry the heat, so more scattering can raise them.", "The carriers' speed along a direction is only its part that way, and the figures that name no direction are of the mean.", "Branches are counted from the lowest at each wavevector.", "The phonons' mesh has 550 wavevectors, and a listed mode's share of the heat is that of all its equivalent wavevectors together. The modes nearest Γ also stand for the longer waves that the mesh misses, so their shares, and those of the lowest frequencies, depend on the mesh.", "Tunnelling between branches is in the conductivity, and is left out of the shares of the heat and of the medians.", "An element's sites are numbered in the order in which the structure lists them.", "Wavevectors q are in the reciprocal axes of the conventional cell.", "The values leave out spin–orbit coupling.", "The remaining notes are on the crystal's structure and ground state.", "Without spin–orbit coupling, a narrow gap in r²SCAN+rVV10 of a compound of Sb, Te, Hg or Tl can be too wide as well as too narrow."], "structure": {"cell": {"a": 6.717, "b": 11.368, "c": 11.401}, "sites": [["Ca", "4a", 0, 0, 0.25], ["Ga", "8l", 0.0018, 0.2611, 0], ["Te", "8k", 0.25, 0.25, 0.1786], ["Te", "8l", 0.2323, 0.9277, 0]], "relaxed_in": "r²SCAN+rVV10", "starting_structure": "a calculated one, made by putting other elements into a structure from the Materials Project or the Crystallography Open Database and relaxing it with the learned potential PET-OMat"}, "values": {"conductivity_W_per_m_K": 1.5, "conductivity_by_axis_W_per_m_K": {"a": 2.3, "b": 1.1, "c": 1.1}, "isotopically_pure_conductivity_W_per_m_K": 1.5, "conductivity_in_100_nm_grains_W_per_m_K": 1.1, "conductivity_by_axis_within_one_100_nm_grain_W_per_m_K": {"a": 1.6, "b": 0.83, "c": 0.77}, "frequency_below_which_heat_is_carried_in_100_nm_grains_cm-1": {"50%": 40, "90%": 109}, "percent_of_heat_by_the_lowest_three_branches_in_100_nm_grains": 51, "lattice_thermal_diffusivity_mm2_per_s": 1.1, "isochoric_heat_capacity_MJ_per_m3_K": 1.29, "heat_carriers": {"median_free_path_nm": 21, "median_speed_km_per_s": 1.8, "median_lifetime_ps": 11, "percent_of_heat_capacity_that_carries_half_the_heat": 1.1}, "heat_carriers_along_the_best_direction": {"median_speed_km_per_s": 1.4, "median_lifetime_ps": 10, "percent_of_heat_capacity_that_carries_half_the_heat": 0.87}, "heat_carriers_along_the_worst_direction": {"median_speed_km_per_s": 1.4, "median_lifetime_ps": 12, "percent_of_heat_capacity_that_carries_half_the_heat": 0.31}, "frequency_below_which_heat_is_carried_cm-1": {"50%": 33, "90%": 91}, "percent_of_heat_by_frequency_cm-1": {"0 to 20": 31, "20 to 40": 31, "40 to 60": 16, "60 to 80": 9, "80 to 100": 4, "100 to 120": 2, "120 to 140": 1, "140 to 160": 0, "160 to 180": 0, "180 to 200": 3, "over 200": 3}, "percent_of_heat_by_branch": {"1": 18, "2": 23, "3": 21, "4": 5, "5": 7, "6": 2, "7 to 42": 23}, "modes_that_carry_the_most_heat": [{"branch": 3, "at": "q = (1/11, 0, 0)", "equivalent_wavevectors": 2, "frequency_cm-1": 17, "speed_km_per_s": 3.8, "lifetime_ps": 120, "percent_of_heat": 5.8}, {"branch": 2, "at": "q = (0, 0, 1/5)", "equivalent_wavevectors": 2, "frequency_cm-1": 11, "speed_km_per_s": 1.9, "lifetime_ps": 130, "percent_of_heat": 2.4}, {"branch": 3, "at": "q = (1/11, 0, 1/5)", "equivalent_wavevectors": 4, "frequency_cm-1": 24, "speed_km_per_s": 3.1, "lifetime_ps": 28, "percent_of_heat": 2.3}, {"branch": 2, "at": "q = (1/11, 0, 1/5)", "equivalent_wavevectors": 4, "frequency_cm-1": 16, "speed_km_per_s": 2.1, "lifetime_ps": 62, "percent_of_heat": 2.2}, {"branch": 1, "at": "q = (1/11, 0, 0)", "equivalent_wavevectors": 2, "frequency_cm-1": 9, "speed_km_per_s": 1.9, "lifetime_ps": 170, "percent_of_heat": 2.2}, {"branch": 2, "at": "q = (1/11, 1/5, 0)", "equivalent_wavevectors": 4, "frequency_cm-1": 16, "speed_km_per_s": 2.0, "lifetime_ps": 64, "percent_of_heat": 2.2}, {"branch": 2, "at": "q = (1/11, 0, 0)", "equivalent_wavevectors": 2, "frequency_cm-1": 9, "speed_km_per_s": 2.0, "lifetime_ps": 130, "percent_of_heat": 1.8}, {"branch": 3, "at": "q = (0, 0, 1/5)", "equivalent_wavevectors": 2, "frequency_cm-1": 19, "speed_km_per_s": 3.2, "lifetime_ps": 34, "percent_of_heat": 1.8}], "heat_capacity_weighted_anharmonic_linewidth_percent_of_frequency": 2.5, "cubic_forces_at_classical_thermal_displacements_percent_of_harmonic": 19, "four_phonon_percent_of_heat_carrying_phonons_scattering": 8, "tunnelling_percent_of_conductivity": 7}, "ground_state": {"method": "r²SCAN+rVV10", "program": "dft", "energy_above_hull_meV_per_atom": 22, "magnetic_order": "none"}, "notes_on_the_results": {"notes": ["The conductivity would be 9% higher without four-phonon scattering, and 1% lower in the relaxation-time approximation.", "Our own correction for the longest sound waves, which phono3py's mesh samples poorly, gives 12% of the conductivity.", "The grains' walls are taken to scatter every phonon. The conductivity in grains includes 0.10 W/(m K) of tunnelling, which was calculated again with the walls' scattering added to the modes' widths. The values by axis within one grain include tunnelling.", "Tunnelling isn't calculated again for the mean values without four-phonon scattering and with one isotope of each element, but is held at 0.10 W/(m K).", "By the fitted force constants, the lowest optical mode at Γ is 33 cm⁻¹, moving the atoms mostly along b, with 77% of its kinetic energy on Te (45% on Te2 and 32% on Te1) and 23% on Ga; and the lowest mode of the waves that double the cell, at q = (0, 0, 1/2), is 18 cm⁻¹, moving the atoms mostly along b, with 75% of its kinetic energy on Te (39% on Te2 and 36% on Te1) and 20% on Ga. Under 40 cm⁻¹ the fit can be off by tens of cm⁻¹, and can hide a weak instability. A mode can be low because its atoms are heavy, so these shares needn't show which atom is held most loosely.", "A separate calculation of its harmonic spectrum, by frozen waves, found no imaginary mode at its own wavevectors."]}, "run_times": {"this_property": ["Drawing of randomly displaced supercells: 1 s on 4 vCPUs (Intel Xeon).", "r²SCAN+rVV10 single point, 78 runs: from 21 s (42 atoms, 6 k-points) to 4.7 min (56 atoms, 6 k-points) on 4 vCPUs, summing to 1.7 h.", "r²SCAN+rVV10 single point, 6 runs (70 atoms): from 3 s (4 k-points) to 4 s (2×2×2 k-mesh) on one H100 GPU, summing to 20 s.", "r²SCAN+rVV10 single point, 20 runs: from 9 s (42 atoms, 6 k-points) to 40 s (42 atoms, 16 k-points) on 16 vCPUs, summing to 6.8 min.", "r²SCAN DFPT permittivity and Born charges with their ground state (14 atoms, 108 k-points, 256-point k-mesh for the density and further k-points of its own for the field's response): 84 s on 16 vCPUs (AMD EPYC).", "phono3py and FourPhonon, phonon Boltzmann transport with three-phonon scattering and randomly sampled four-phonon processes, after a fit of force constants to given forces (14 atoms, 550 three-phonon q-points): 4.8 min on 16 vCPUs (Intel Xeon).", "Together these used 10 vCPU-hours and 20 s of an H100."]}}